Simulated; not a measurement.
{"formula": "YPt2Al9", "space_group": "I4_1/amd", "property": "plasma frequency and Fermi velocity", "method": {"name": "r²SCAN", "program": "The DFT code and BoltzTraP2 26.3.1", "known_error": "In our tests on 28 metals, its plasma frequencies missed the measured ones by 13% in the median and were mostly too high, most of all in the magnets Fe and FeSn, at 1.7 and 2.6 times the measured."}, "notes": ["BoltzTraP2 interpolated the bands from 943 irreducible k-points. The sums over the Fermi surface are at 300 K, without spin–orbit coupling. The plasma frequency is Drude's, unscreened. All electrons are taken to have one mean free path λ, which isn't calculated. Correlations that make electrons heavier are left out."], "structure": {"origin_choice": 2, "cell": {"a": 10.665, "c": 7.029}, "sites": [["Y", "4a", 0, 0.75, 0.125], ["Pt", "8d", 0, 0, 0.5], ["Al", "4b", 0, 0.25, 0.375], ["Al", "32i", 0.1213, 0.0495, 0.1788]], "relaxed_in": "r²SCAN", "starting_structure": "a calculated one from the Alexandria database"}, "values": {"plasma_frequency_eV": 3.2, "rms_fermi_velocity_1e5_m_per_s": 4.27, "resistivity_times_mean_free_path_1e-16_ohm_m2": 22.5, "lowest_plasma_frequency_eV": 2.8, "highest_plasma_frequency_eV": 3.88, "resistivity_times_mean_free_path_along_best_axis_1e-16_ohm_m2": 17.9, "resistivity_times_mean_free_path_along_worst_axis_1e-16_ohm_m2": 25.8}, "ground_state": {"method": "r²SCAN", "program": "dft", "energy_above_hull_meV_per_atom": 133, "magnetic_order": "none"}, "notes_on_the_results": {"notes": ["The plasma frequency is 2.80 eV in the ab plane and 3.88 along c, with a root mean square of 3.20. On their own k-mesh, these sums have 0.36 states per eV and atom at the Fermi level.", "The resistivity times λ is 25.8 × 10⁻¹⁶ Ω m² in the ab plane and 17.9 along c, with a harmonic mean of 22.5."]}, "run_times": {"this_property": ["r²SCAN single point with band energies, 9 runs (24 atoms, 108 k-points): from 9 s (bands at 150 k-points) to 52 s (bands at 943 k-points) on 16 vCPUs, summing to 4.2 min.", "BoltzTraP2, band interpolation and Boltzmann transport, 5 runs (24 atoms): from 2 s (9 bands, 29 irreducible k-points) to 8 s (9 bands, 943 irreducible k-points) on 4 vCPUs (AMD EPYC), summing to 21 s.", "Together these used 68 vCPU-minutes."]}}